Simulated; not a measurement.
{"property": "XPS core-level shifts at a defect", "host": "hexagonal La₂O₃", "formula": "La2O3", "space_group": "P-3m1", "defect": "Ge on a site of La next to Zr on a site of La", "symbol": "Ge_La–Zr_La(-2)", "charge": -2, "series": ["Core-level shifts of Ge in hexagonal La₂O₃", "Core-level shifts of the host's atoms around a guest on a site of La next to Zr on a site of La in hexagonal La₂O₃"], "method": "Every value is calculated by DFT, and not measured, in the plane-wave PAW program VASP 6.6.1. The cell has 120 sites, on a lattice from r²SCAN in our DFT code, with one mean-value k-point, a cutoff of 410 eV, a finer grid for the density than usual and the PAW files Ge_d_GW, La, O and Zr_sv. The start is the lowest state of this charge in an earlier search of many sites, shapes and spins, in r²SCAN and HSE06. Its relaxation is in the meta-GGA r²SCAN, as a closed shell. That state's bonds, charges and core levels are used to choose at most three atoms, within 5.5 Å of the defect. On that structure, r²SCAN, the screened hybrid HSE06 and the GGA PBEsol give each one's binding energy as the difference of two total energies (ΔSCF), without and with a whole core hole. Its electron leaves the cell, the valence electrons relax, and the atoms and the other core electrons are held. The hole has no spin, and there is no spin–orbit coupling. Such an energy holds a constant of the PAW file, so only its shift is given, from a reference in the same supercell. Our own code aligns each cell with the perfect one by its far atoms' core levels, and takes out the potential of a charged defect's images, as Kumagai and Oba's point charges (Phys. Rev. B 89, 195205) in the crystal's calculated static permittivity. Bader charges are from critic2, with the smooth valence density summed in the whole density's basins, so they can differ from all-electron ones. The warm-ups start from neutral atoms' density, which in a charged cell draws a harmless warning from VASP's mixer (BRMIX).", "definitions": "A positive shift is to a higher binding energy. It's that between two peaks of one sample, with one Fermi level, in the limit of few defects. A defect that moves the Fermi level also moves all the peaks together, which isn't counted. A charged defect's own potential is counted, with no screening by free carriers or by a nearby defect of the other sign. The initial-state part is from the Kohn–Sham core level in the ground state, and the screening part is the rest, which is negative where the electrons screen the hole better than at the reference. The final state is the one that an SCF with a closed shell reached, and there are no satellites, widths or intensities. Few atoms lie beside a dilute defect, so a shift doesn't show that its peak could be seen. A small v is a vacancy.", "lab_check": "This method missed its lab check, whose mark was a mean miss of 25%. On 36 shifts of a host's atom with one or two known bonds changed, r²SCAN's mean miss was 0.63 eV, or 56% of the measured shifts' mean size (59% in HSE06 and 52% in PBEsol). Of the 34 that were measured at 0.3 eV or more, it gave 33 the right sign and 1 almost no shift, but it gave the smaller shift of Si–H in silicon the wrong sign. All are lines of O, C, Si, Ge or As, so no metal's line was checked, and none was measured at a lone defect in a bulk crystal. They are of the same bond at a surface, at an interface or in a film, where its strain, screening and charge differ. Our shift was too large in 13 of the 14 where our defect was charged (mostly O–H), and too small in 15 of the 22 where it was neutral. On 6 shifts between two forms of a guest, mostly in heavily doped or implanted samples, r²SCAN's mean miss was 2.55 eV (89%), with every sign right. Most of that miss is from two shifts in SiO₂ between forms of opposite charge, which it made about 2.5 times too large.", "known_error": "In our tests in r²SCAN, a cell about twice as large moved 35 shifts at 16 charged defects by a mean 0.02 eV (1.5% of their mean size) and at most 0.08, and 12 shifts at 6 neutral ones by a mean 0.04 eV (6%) and at most 0.15, at a deep defect in silicon. A cutoff of 600 eV with harder PAW files for the light elements moved 20 shifts by a mean 0.01 eV (0.7%). Like atoms' core levels in the perfect cells differ by up to 0.04 eV, and mostly by under 0.01, so a shift of under 0.1 eV means little. Searching 61 defects again, with three times the random moves, found a lower state at 7 of their 183 stable charges (4%).", "lines": [{"line": "Ge 2p", "atom": "Ge1", "which": "the defect's own Ge", "neighbours_in_r²SCAN": "3 O at 1.99 to 2.58 Å and 1 La at 3.19 Å", "Bader_charge_in_r²SCAN_e": 0.25, "against": "the line of Ge_La(+1) in the same crystal", "shift_eV": {"r²SCAN": -2.77, "HSE06": -2.86, "PBEsol": -2.46}, "agreement_between_methods": "The three methods agree on the sign. They span 0.40 eV, or 15% of their mean size.", "parts_in_r²SCAN_eV": {"initial_state": -1.89, "screening": -0.88}, "alignment_and_images_included_in_r²SCAN_eV": -0.32, "reference_sites_in_r²SCAN": [{"neighbours": "4 O at 1.77 to 1.82 Å", "Bader_charge_e": 2.36}]}, {"line": "Zr 3d", "atom": "Zr2", "which": "the defect's own Zr", "neighbours_in_r²SCAN": "5 O at 2.02 to 2.18 Å", "Bader_charge_in_r²SCAN_e": 2.53, "against": "the line of Zr_La(+1) in the same crystal", "no_value": {"r²SCAN": "With the core hole, the electrons didn't pass our tests of convergence."}}, {"line": "O 1s", "atom": "O5", "which": "the O whose bonds the defect changes most, or one of several such, which is on or near a site of its own, 2.0 Å from the nearest part of the defect", "neighbours_in_r²SCAN": "1 Zr at 2.03 Å and 2 La at 2.32 to 2.33 Å", "Bader_charge_in_r²SCAN_e": -1.32, "against": "the line of O on the same kind of site in the perfect crystal", "shift_eV": {"r²SCAN": -0.13, "HSE06": -0.14, "PBEsol": -0.14}, "shift_from_the_mean_line_of_all_its_sites_eV": {"r²SCAN": 0.0, "HSE06": -0.01, "PBEsol": -0.01}, "agreement_between_methods": "The three methods agree on the sign. They span 0.01 eV, or 7% of their mean size.", "parts_in_r²SCAN_eV": {"initial_state": -0.15, "screening": 0.02}, "alignment_and_images_included_in_r²SCAN_eV": -0.36, "reference_sites_in_r²SCAN": [{"share": 0.33, "neighbours": "6 La at 2.73 Å", "Bader_charge_e": -1.44, "shift_from_the_mean_eV": -0.27}, {"is_this_atom's": true, "share": 0.67, "neighbours": "4 La at 2.37 to 2.45 Å", "Bader_charge_e": -1.37, "shift_from_the_mean_eV": 0.13}]}], "structure_in_r²SCAN": {"shape": "One Ge lies 0.93 Å from a 7-fold site of La, with 3 O at 1.99 to 2.58 Å and 1 La at 3.19 Å. One Zr lies 0.36 Å from a 7-fold site of La, with 5 O at 2.02 to 2.18 Å. Those two atoms are 4.44 Å apart. Of the host's other atoms, these have drawn together: La–O from 3.68 to 2.78 Å.", "largest_force_eV_per_Å": 0.03, "triplet_above_the_closed_shell_at_this_structure_and_k_point_eV": 1.45, "nearest_and_most_shifted_atoms": {"columns": "atom, x, y and z (Å from the defect's middle), Bader charge (e), and initial-state shift (eV; Ge 2p, La 3d, O 1s and Zr 3d) from its own site in the perfect crystal, or for one of the defect's own atoms from its reference", "rows": ["Ge1 -1.532 0.789 -1.397 +0.25 -1.89", "Zr2 1.532 -0.788 1.397 +2.53 -0.74", "O3 -2.728 -0.791 -1.174 -1.37 +0.14", "O4 -0.205 0.177 1.739 -1.37 +0.02", "O5 1.485 -0.765 -0.628 -1.32 -0.15", "O6 3.128 0.488 1.034 -1.37 +0.08", "O7 1.214 -2.809 1.043 -1.37 +0.10", "O8 -2.826 1.662 -2.799 -1.39 +0.54", "O9 2.932 -1.592 2.859 -1.43 +0.09", "O10 -0.612 3.144 -0.908 -1.34 -0.43", "La11 -4.710 0.535 -1.434 +2.04 -0.27", "O12 1.531 1.824 3.331 -1.41 -0.46", "La13 -2.738 3.850 -1.391 +2.03 -0.33", "O14 -0.804 -2.159 3.343 -1.41 -0.40", "La15 -2.528 -0.623 1.471 +2.03 +0.22", "La16 -0.658 2.601 1.390 +2.02 +0.16", "O17 -0.628 -2.231 -3.073 -1.41 -0.49", "O18 1.667 1.777 -3.111 -1.42 -0.42", "La19 1.401 3.916 -1.505 +2.07 -0.40"]}, "references": {"Ge_La(+1)": "One Ge lies 0.79 Å from a 7-fold site of La, with 4 O at 1.77 to 1.82 Å.", "Zr_La(+1)": "One Zr lies on a 7-fold site of La, with 6 O at 2.06 to 2.24 Å."}, "primitive_cell_Å": ["3.9352 0.0000 0.0000", "-1.9676 3.4080 0.0000", "0.0000 0.0000 6.1270"], "supercell_matrix": [[2, 4, 0], [2, -2, 0], [-1, -2, -2]], "nearest_image_Å": 13.6}, "run_times": ["r²SCAN relaxation in VASP, with core levels and a triplet's single point, 3 runs (120 atoms): 2,174 to 3,918 s each on 16 vCPUs (AMD EPYC).", "r²SCAN relaxation of the perfect cell in VASP, with core levels (120 atoms): 924 s on 16 vCPUs (AMD EPYC).", "r²SCAN single point in VASP, for Bader charges, with no result: 3,294 s on 16 vCPUs (AMD EPYC).", "r²SCAN single point in VASP, and its Bader charges in critic2 (120 atoms): 334 s on 32 vCPUs (AMD EPYC).", "r²SCAN single point in VASP, and its Bader charges in critic2, 3 runs (120 atoms): 718 to 813 s each on 16 vCPUs (AMD EPYC, Intel Xeon).", "r²SCAN single points without a core hole and with each, in VASP, from a semilocal warm-up, 4 runs (120 atoms): 997 to 4,565 s each on 16 vCPUs (AMD EPYC).", "HSE06 single point without a core hole, in VASP, from a semilocal warm-up, 3 runs (120 atoms): 1,653 to 1,922 s each on 16 vCPUs (AMD EPYC).", "HSE06 single point with a core hole, in VASP, from a semilocal warm-up, 5 runs (120 atoms): 1,311 to 1,846 s each on 16 vCPUs (AMD EPYC).", "PBEsol single points without a core hole and with each, in VASP, from a semilocal warm-up, 3 runs (120 atoms): 292 to 1,946 s each on 16 vCPUs (AMD EPYC).", "PBEsol single point without a core hole, in VASP, from a semilocal warm-up (120 atoms): 240 s on 16 vCPUs (AMD EPYC)."]}